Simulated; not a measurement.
{"material": "monolayer WSi₂N₄ on Ti₂CCl₂", "family": "contacts to monolayer semiconductors", "design": {"channel": "WSi2N4", "contact": "Ti2CCl2", "face": null}, "system": "monolayer WSi₂N₄ on Ti₂CCl₂", "channel": "WSi₂N₄", "contact": "Ti₂CCl₂", "contact_structure": "chlorine-ended MXene", "contact_face": "(0001)", "method": "One unstrained sheet on a slab of the contact, relaxed in r²SCAN+rVV10 by our DFT code, with 0.1 eV of Gaussian smearing, from a structure that the learned potential PET-MAD had chosen and relaxed. The free sheet's HSE06 band edges, with spin–orbit shifts from r²SCAN in VASP, are placed by the electrostatic potential at the sheet's innermost atoms. The values are the cells' weighted mean.", "check_against_measurements": {"summary": "Against published spectra of 18 monolayers on clean conductors (such as those of Bruix et al.), hole barriers were 0.20 eV off (root mean square, and 0.64 at worst), and the change from one channel to another 0.13 eV off, while three monolayer transistors' electron barriers (Xing et al. and Liu et al.) were 0.16 to 0.63 eV under the calculated ones. The change from one contact to another is much less sure: in those spectra it was 0.23 eV off, no better than predicting no change (0.20), and in devices, mostly of thicker flakes that were calculated as one sheet, it was 0.34 eV off against 0.42, a gain that rests on one laboratory's series, with only 5 of 14 large calculated changes measured at half their size or more. One more measured contact gave no result, as its relaxation didn't settle. A later comparison, with one spectrum each of MoSSe, WSSe, PtTe₂, phosphorene, arsenene and PbI₂ (such as that of Sakano et al.), was worse: their hole barriers were 0.38 eV off (0.73 for phosphorene), and a change of channel 0.41 eV, against 0.73 for predicting none. Beyond those, only the dichalcogenides of Mo and W, PtSe₂, InSe and GaSe were compared. The other properties, the metallic compounds and most of the other contacts weren't.", "properties": {"electron barrier": {"bar": "missed, with an error of 0.23 eV in a change of contact in spectra, against 0.20 for predicting no change, though it met the bar in devices and, over all the spectra, for a change of channel", "least_change_taken_as_resolved": "0.45 eV"}, "hole barrier": {"bar": "missed, with an error of 0.23 eV in a change of contact in spectra, against 0.20 for predicting no change, though it met the bar in devices and, over all the spectra, for a change of channel", "least_change_taken_as_resolved": "0.45 eV"}}, "failed": {"a barrier's change between two contacts, against spectra": "an error in a change of 0.23 eV, against a bar of 0.40 and 0.20 for predicting no change, though it beat that against devices"}}, "limits": "This is an ideal, clean and static contact to an undoped sheet, unlike a metal that is evaporated straight onto one. The free sheet's edges are moved rigidly, which leaves out the contact's screening of the gap and the mixing of their states. Barriers read from transistors can be far lower. Only pure Fe, Co and Ni have spin, and no charge density wave is looked for, though a contact's free top layer can relax into one. The sheet can shift one thin slab's work function by up to about 0.3 eV.", "definitions": "The electron barrier is the sheet's conduction edge less the Fermi level, and the hole barrier the Fermi level less its valence edge. The spacing is between the two facing planes of atoms. The work of separation parts the two without letting either relax.", "free_sheet": {"structure": "MoSi₂N₄ type (α₁)", "lattice_A": [2.892, 2.892], "ionisation_energy_eV": 5.548, "electron_affinity_eV": 2.854}, "values": {"electron_barrier_eV": 1.997, "hole_barrier_eV": 0.698, "work_function_of_slab_underside_eV": 4.868, "vacuum_level_change_on_adding_sheet_eV": -0.017, "rigid_work_of_separation_J_per_m2": 0.286, "spacing_between_outer_planes_A": 3.291}, "cells": [{"contact_thickness": "2 layers", "contact_strains": [0.0387, 0.0387], "area_A2": 28.97, "weight": 1, "values": {"electron_barrier_eV": 1.997, "hole_barrier_eV": 0.698, "work_function_of_slab_underside_eV": 4.868, "vacuum_level_change_on_adding_sheet_eV": -0.017, "rigid_work_of_separation_J_per_m2": 0.286, "spacing_between_outer_planes_A": 3.291}, "largest_force_eV_per_A": 0.03, "structure_from_learned_potential": {"cell_A": [[5.784, 0.0, 0.0], [-2.892, 5.009, 0.0], [0.0, 0.0, 38.275]], "symbols": ["W", "N", "Si", "N", "N", "Si", "N", "W", "N", "Si", "N", "N", "Si", "N", "W", "N", "Si", "N", "N", "Si", "N", "W", "N", "Si", "N", "N", "Si", "N", "Cl", "Cl", "Cl", "Ti", "Ti", "Ti", "C", "C", "C", "Ti", "Ti", "Ti", "Cl", "Cl", "Cl", "Cl", "Cl", "Cl", "Ti", "Ti", "Ti", "C", "C", "C", "Ti", "Ti", "Ti", "Cl", "Cl", "Cl"], "positions_A": [[4.72, 0.014, 27.771], [4.719, 1.684, 29.041], [4.719, 1.682, 30.767], [6.165, 0.848, 31.275], [4.72, 1.684, 26.503], [4.721, 1.684, 24.774], [6.168, 0.853, 24.275], [3.274, 2.519, 27.771], [3.273, 4.188, 29.041], [3.273, 4.186, 30.767], [4.719, 3.352, 31.275], [3.273, 4.188, 26.501], [3.273, 4.19, 24.77], [4.718, 3.353, 24.274], [7.612, 0.014, 27.77], [7.611, 1.683, 29.041], [7.611, 1.682, 30.767], [9.057, 0.848, 31.275], [7.612, 1.684, 26.502], [7.615, 1.684, 24.772], [9.061, 0.846, 24.276], [6.166, 2.518, 27.771], [6.165, 4.188, 29.041], [6.165, 4.186, 30.767], [7.611, 3.352, 31.275], [6.166, 4.186, 26.501], [6.166, 4.185, 24.771], [7.613, 3.353, 24.268], [-0.002, -0.005, 21.047], [2.889, 1.676, 21.048], [0.003, 3.341, 21.048], [-1.928, 3.342, 19.417], [3.855, 0.002, 19.417], [0.964, 1.672, 19.417], [1.927, -0.0, 18.333], [-0.965, 1.669, 18.333], [1.926, 3.339, 18.332], [-0.002, 0.0, 17.245], [2.89, 1.67, 17.245], [-0.002, 3.34, 17.245], [-1.928, 3.339, 15.619], [3.856, 0.0, 15.619], [0.964, 1.67, 15.619], [0.0, 0.0, 12.436], [2.892, 1.67, 12.436], [0.0, 3.339, 12.436], [-1.928, 3.339, 10.806], [3.856, 0.0, 10.806], [0.964, 1.67, 10.806], [1.928, 0.0, 9.718], [-0.964, 1.67, 9.718], [1.928, 3.339, 9.718], [0.0, 0.0, 8.63], [2.892, 1.67, 8.63], [0.0, 3.339, 8.63], [-1.928, 3.339, 7.0], [3.856, 0.0, 7.0], [0.964, 1.67, 7.0]]}, "structure_after_dft": {"cell_A": [[5.784, 0.0, 0.0], [-2.892, 5.009, 0.0], [0.0, 0.0, 38.275]], "symbols": ["W", "N", "Si", "N", "N", "Si", "N", "W", "N", "Si", "N", "N", "Si", "N", "W", "N", "Si", "N", "N", "Si", "N", "W", "N", "Si", "N", "N", "Si", "N", "Cl", "Cl", "Cl", "Ti", "Ti", "Ti", "C", "C", "C", "Ti", "Ti", "Ti", "Cl", "Cl", "Cl", "Cl", "Cl", "Cl", "Ti", "Ti", "Ti", "C", "C", "C", "Ti", "Ti", "Ti", "Cl", "Cl", "Cl"], "positions_A": [[4.709, 0.002, 27.763], [4.709, 1.672, 29.014], [4.709, 1.672, 30.748], [6.155, 0.837, 31.241], [4.709, 1.672, 26.513], [4.709, 1.672, 24.78], [6.156, 0.839, 24.288], [3.263, 2.507, 27.763], [3.263, 4.176, 29.014], [3.263, 4.176, 30.748], [4.709, 3.341, 31.241], [3.262, 4.176, 26.512], [3.263, 4.177, 24.779], [4.708, 3.342, 24.287], [7.601, 0.002, 27.763], [7.601, 1.672, 29.014], [7.601, 1.672, 30.748], [9.047, 0.837, 31.241], [7.602, 1.672, 26.513], [7.602, 1.672, 24.779], [9.048, 0.836, 24.288], [6.155, 2.506, 27.763], [6.155, 4.176, 29.014], [6.155, 4.176, 30.748], [7.601, 3.341, 31.241], [6.155, 4.175, 26.512], [6.155, 4.175, 24.779], [7.602, 3.342, 24.283], [-0.001, -0.004, 20.995], [2.891, 1.673, 20.995], [0.002, 3.339, 20.996], [-1.929, 3.339, 19.361], [3.856, -0.001, 19.361], [0.964, 1.67, 19.361], [1.928, 0.0, 18.298], [-0.964, 1.67, 18.298], [1.928, 3.339, 18.297], [0.0, -0.0, 17.235], [2.892, 1.67, 17.235], [0.0, 3.339, 17.235], [-1.928, 3.339, 15.601], [3.856, 0.0, 15.601], [0.964, 1.67, 15.601], [0.0, 0.0, 12.461], [2.892, 1.67, 12.461], [0.0, 3.339, 12.461], [-1.928, 3.339, 10.826], [3.856, 0.0, 10.826], [0.964, 1.67, 10.826], [1.928, 0.0, 9.764], [-0.964, 1.67, 9.764], [1.928, 3.339, 9.764], [0.0, 0.0, 8.702], [2.892, 1.67, 8.702], [0.0, 3.339, 8.702], [-1.928, 3.339, 7.066], [3.856, 0.0, 7.066], [0.964, 1.67, 7.066]]}}], "run_times": ["starting structure from the learned potential PET-MAD (58 atoms): 30 s on 16 vCPUs (AMD EPYC).", "r²SCAN+rVV10 relaxation in our DFT code (58 atoms): 280 s on 16 vCPUs (Intel Xeon).", "r²SCAN+rVV10 single point in our DFT code (58 atoms): 303 s on 16 vCPUs (AMD EPYC).", "r²SCAN+rVV10 single points on the whole and its two parts in our DFT code (58 atoms): 77 s on 16 vCPUs (AMD EPYC)."]}